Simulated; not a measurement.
{"formula": "TiCo3", "space_group": "Pm-3m", "property": "vacancy", "of": {"defect": "Ti vacancy", "ends_as": "Co on Ti's site beside a vacancy of Co", "charge": 0}, "method": {"name": "r²SCAN supercell, relaxed in a fixed cell", "program": "dft", "known_error": "In 25 pure metals the vacancy's energy was 0.3 eV from the measured one on average and up to 1.1 eV off; no alloy or metallic compound was checked, and of magnetic compounds only two oxides, whose O vacancies were 0.3 and 0.9 eV too high."}, "notes": ["Those differ slightly, which adds to the error of any difference between the runs, and can by itself fail a check.", "It is in a ferrimagnetic supercell of 64 atoms that repeats every 10.1 Å.", "In the compound the chemical potential of Ti is at most its element's, and wherever it is lower, the vacancy costs less by as much.", "The remaining notes are on the crystal's structure and ground state.", "r²SCAN puts the magnetic metals Cr, Fe and Co too low in energy beside many of their compounds, so one that has been made can seem unstable, most of all where that element is among its competing phases.", "r²SCAN can give a metal moments that are too large, or that the real one lacks, and can choose the wrong order."], "caution": "The crystal's structure or ground state is in some doubt; see the notes after the results.", "structure": {"cell": {"a": 3.587}, "sites": [["Ti", "1a", 0, 0, 0], ["Co", "3c", 0, 0.5, 0.5]], "relaxed_in": "r²SCAN", "starting_structure": "a measured one from the Crystallography Open Database"}, "values": {"formation_energy_with_its_atom_put_in_its_element_eV": 2.45, "the_same_with_no_atom_moved_eV": 3.11, "element_as": "ω-Ti (space group P6/mmm, lower in r²SCAN than its usual form)", "change_of_net_moment_muB": 3.7}, "ground_state": {"method": "r²SCAN", "program": "dft", "energy_above_hull_meV_per_atom": 44, "magnetic_order": "ferrimagnetic"}, "notes_on_the_results": {"notes": ["Relaxing moves the nearest atoms: 12 Co by 0.02 to 2.50 Å inwards. One Co atom moves into the empty site and leaves its own, so the defect is an antisite beside a vacancy of Co. The distances that shorten by 0.4 Å or more, to under 3.6 Å, are 2 Co–Co from 3.59 to 2.46 Å, 4 Co–Co from 4.39 to 2.49 Å and 1 Co–Co from 5.07 to 2.55 Å.", "A learned potential (PET-OMat) gave DFT its first guess, and found no other low minimum by pushing the atoms around this vacancy. The potential also relaxed nearby atoms of other elements into the empty site. Only its lowest result was a further starting structure for DFT, with one Co moved in from 2.5 Å away. That led to the lowest form. A form with the site still empty could persist behind a barrier, which wasn't calculated. Such a search can miss a still lower form. Also relaxed: the same site from its first guess, 0.31 eV higher (its largest move is Co's 0.07 Å).", "The remaining notes are on the crystal's structure and ground state.", "Learned potentials relaxed some other structures of this formula and put them higher, and DFT didn't calculate them, so one may still be lower."]}, "run_times": {"this_property": ["The learned potential PET-OMat, relaxations of a supercell with a vacancy (63 atoms, 1 defect position): 22 s on 16 vCPUs (AMD EPYC).", "r²SCAN relaxation in a fixed cell (63 atoms, 3×3×3 k-mesh, spin-polarised, 4 steps): 38 s on 16 vCPUs (Intel Xeon).", "r²SCAN single point, 2 runs (4 atoms, spin-polarised): 7 s (432 k-points) and 15 s (3,456 k-points) on 4 vCPUs (Intel Xeon).", "r²SCAN single point, 2 runs (63 atoms, spin-polarised): 16 s (3×3×3 k-mesh) and 2.1 min (6×6×6 k-mesh) on 16 vCPUs.", "r²SCAN relaxation in a fixed cell, 2 runs (3×3×3 k-mesh, spin-polarised): 3.2 min (63 atoms, 6 steps) and 12 min (64 atoms, 7 steps) on 16 vCPUs (Intel Xeon).", "r²SCAN single point (63 atoms, 3×3×3 k-mesh, spin-polarised): 12 min on 16 vCPUs (Intel Xeon).", "r²SCAN single point, 2 runs (6×6×6 k-mesh, spin-polarised): 21 min (63 atoms) and 34 min (64 atoms) on 32 vCPUs (Intel Xeon).", "r²SCAN single point (63 atoms, 3×3×3 k-mesh, spin-polarised): 2.0 min on 16 vCPUs (Intel Xeon).", "Together these used 38 vCPU-hours.", "Its runs, timed or not, include those on the perfect crystal, but not any shared ones behind its element's energy.", "Besides those, the learned potential PET-OMat, relaxations with an atom of another element moved into the empty site: 6 min on 16 vCPUs (AMD EPYC), for 64 vacancies at once."]}}